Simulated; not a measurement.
{"formula": "Yb3Rh4Ge13", "space_group": "Pm-3n", "property": "Bader charges", "method": {"name": "r²SCAN, with Bader's analysis of the density", "program": "our DFT code", "known_error": "In our tests on over 100 crystals, our DFT code's and VASP's mean charges of an element differed by 0.01 e in the median, and by about 0.3 e at most, in perchlorates, where our DFT code's match a calculation with all the electrons."}, "notes": ["Sites are numbered by element in the order of the structure's list, and are given only where an element's atoms differ by 0.05 e or more.", "A Bader charge is not an oxidation state: in a salt it's usually smaller, and in an alloy it also counts how the atoms share the space.", "Our own script averages the atoms' charges, and gives any maximum of the density on a bond between two like atoms of a non-metal or metalloid to those atoms.", "Electrons between the atoms, as in an electride, count as an atom's unless the density has a maximum there.", "The values leave out spin–orbit coupling.", "The remaining notes are on the crystal's structure and ground state.", "r²SCAN binds trivalent Yb too weakly, by about 0.6 eV for each Yb atom beyond its usual error, and divalent YbCl₂ by 0.4, in our tests against measurement. It also puts Yb's filled 4f levels too high, which narrows the gap of a compound of divalent Yb or closes it."], "caution": "The crystal's structure or ground state is in some doubt; see the notes after the results.", "values": {"mean_charges_e": {"Yb": 1.45, "Rh": -0.85, "Ge": -0.07}, "charges_of_unlike_sites_e": {"Ge1": -0.16, "Ge2": -0.06}, "mean_basin_volumes_Å3": {"Yb": 15.2, "Rh": 18.3, "Ge": 18.5}}, "structure": {"cell": {"a": 8.958}, "sites": [["Yb", "6c", 0.25, 0, 0.5], ["Rh", "8e", 0.25, 0.25, 0.25], ["Ge", "2a", 0, 0, 0], ["Ge", "24k", 0, 0.1449, 0.3038]], "relaxed_in": "r²SCAN", "starting_structure": "a calculated one from the Materials Project"}, "ground_state": {"method": "r²SCAN", "program": "our DFT code", "energy_above_hull_meV_per_atom": 64, "magnetic_order": "none"}, "notes_on_the_results": {"notes": ["The remaining notes are on the crystal's structure and ground state.", "Spin–orbit coupling takes the ground state's density of states at the Fermi level from 0.54 to 1.02 per eV per atom. So large a change may come from a sharp peak, and is then unreliable."]}, "run_times": {"this_property": ["Our DFT code, r²SCAN single point with Bader charges (40 atoms, 128 k-points): 1.9 min on 16 vCPUs (Intel Xeon)."]}}